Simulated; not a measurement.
{"formula": "BaF2", "space_group": "Fm-3m", "property": "point defect", "of": {"defect": "interstitial Ba"}, "method": {"name": "r²SCAN supercell at one k-point, searched from several starting structures in PBEsol, relaxed in VASP, given its energies by single points in our DFT code, corrected for its size, and set against HSE06's band edges", "program": "VASP 6.6.1 for the supercells' structures, with our DFT code for their energies, our DFT code for the band edges and the permittivity, and pydefect 0.10.1 for the correction", "known_error": "This sort of defect wasn't checked systematically, but donors' levels deeper than 0.1 eV were 0.4 eV from measured ones on average, and anion vacancies' 0.6 eV; formation energies were 0.5 eV off for Schottky and Frenkel pairs, nearly all in halides, and a like calculation of neutral oxygen vacancies was 0.8 eV off. All those tests but the oxygen vacancies' had VASP's energies for the supercells, and not our DFT code's. The cells weren't relaxed again in our DFT code, which would usually change the energies only slightly. A capture's relaxation and emission peak are more sensitive to that."}, "notes": ["Charges from +2 to −4 were calculated, in a supercell of 48 atoms whose images lie 10.7 Å apart. There, at one mean-value k-point, away from Γ, VASP relaxed eleven defect structures with PBEsol, and then, with r²SCAN, the best at each charge that the defect held. A relaxation stops, often at its first step in the second functional, once it is predicted to gain under 4 meV more in the first or 8 meV in the second, and that gain is counted. One that runs out of steps may have up to 50 meV left. The size correction (after Kumagai and Oba) uses a static permittivity of 7.7.", "The remaining notes are on the crystal's structure and ground state.", "The gap of a halide in r²SCAN is typically 25 to 35% too narrow, by our tests."], "caution": "Some of these results are doubtful; see the notes after them.", "values": {"host_band_gap_eV": 8.77, "stable_charges": [2, 1, 0], "further_charges_may_be_stable": true, "transition_levels": [{"charges": "+2/+1", "above_valence_band_eV": 7.08, "below_conduction_band_eV": 1.69}, {"charges": "+1/0", "above_valence_band_eV": 7.62, "below_conduction_band_eV": 1.15}], "formation_energy_with_fermi_level_at_valence_band_top_eV": {"+2": -11.19, "+1": -4.11, "0": 3.5}, "formation_energy_with_fermi_level_in_mid_gap_eV": -2.43, "growth_for_these_energies": {"favours_the_defect": "most", "chemical_potentials_from_elements_at_0_K_eV": {"Ba": 0.0}, "in_equilibrium_with": ["elemental Ba"]}, "opposite_growth": {"chemical_potentials_from_elements_at_0_K_eV": {"Ba": -10.37}, "in_equilibrium_with": ["F₂ gas at 1000 K and 1 bar"], "adds_to_formation_energy_eV": 10.37}, "unpaired_electrons": {"+2": 0, "+1": 1, "0": 2}, "capture_of_a_carrier": {"charge_before": 1, "captures": "hole", "zero_phonon_line_eV": 7.08, "relaxation_energy_eV": null, "mean_phonon_energy_meV": null, "huang_rhys_factor": null, "classical_barrier_to_nonradiative_capture_eV": null, "emission_peak_if_radiative_eV": null, "emission_width_at_300_K_eV": null}}, "structure": {"cell": {"a": 6.194}, "sites": [["Ba", "4a", 0, 0, 0], ["F", "8c", 0.25, 0.25, 0.25]], "relaxed_in": "r²SCAN", "starting_structure": "a measured one from the Crystallography Open Database"}, "ground_state": {"method": "r²SCAN", "program": "our DFT code", "energy_above_hull_meV_per_atom": 0, "magnetic_order": "none"}, "notes_on_the_results": {"notes": ["Aligned by the mean electrostatic potential, HSE06's valence-band top lies 1.02 eV below r²SCAN's, and its conduction-band bottom 0.39 eV above r²SCAN's, whose gap is 7.35 eV with the supercell's settings. Unless it is said below, a deep level stays put while those edges move, so its depth changes by that edge's shift.", "The formation energies and levels are from single points in our DFT code with r²SCAN, at the same k-point, on the structures that VASP relaxed: the perfect cell's and the defect's at charges of +2, +1, 0, −1, −2, −3 and −4. The elements' energies are our DFT code's too, as the chemical potentials are. The structures, the spins, the orbitals that decide which states count and the relaxation that follows a capture are VASP's. So are r²SCAN's own gap and band edges above, and the energy by which the perfect crystal traps a carrier, which therefore compares only roughly with the energies here.", "At a charge of +2, it has 8 F at 2.61 Å. At a charge of +1, with one unpaired electron and 62% of the atoms' spin on three Ba, it has 8 F at 2.63 Å. At a charge of 0, with two unpaired electrons and 61% of the atoms' spin on five Ba, it has 8 F at 2.65 Å. At a charge of −1, with one unpaired electron and 60% of the atoms' spin on three Ba, it has 8 F at 2.67 Å. At a charge of −2, with two unpaired electrons and 43% of the atoms' spin on three Ba, it has 8 F at 2.66 Å.", "At a charge of +1 the defect can capture a hole from the valence-band top, which frees 7.08 eV. The energy that the atoms then give to phonons is too sensitive to the small forces that were left on the initial structure, so it isn't given, and nor is what follows from it. Any error in HSE06's gap passes into these energies. The hole is taken from its band's edge, though by this method it first traps itself in this crystal, by 1.61 eV, which would lower the zero-phonon line by as much.", "The spin isn't settled, since with three unpaired electrons the charge of −1 lies only about 0.04 eV higher than with one; and with no unpaired electrons the charge of −2 lies only about 0.06 eV higher than with two. At a charge of −1 or −2 the defect has more electrons than its kind usually holds. The extra electrons may be trapped on the host's atoms beside it, and no run shows whether they would be lower if trapped far away.", "A charge more negative than 0 would be unusual for this defect, and isn't counted. Whether a charge more negative than 0 is stable isn't known, since that turns on an energy that this method can't give.", "These numbers aren't settled, and are only for information. With the Fermi level at the valence-band top, the formation energy came out at 11.93 eV at a charge of −1, 20.69 eV at −2, 30.42 eV at −3 and 40.37 eV at −4. Counted from the valence-band top, the runs put the level (0/−1) at 8.42 eV and the level (−1/−2) at 8.76 eV.", "F₂ is taken as no richer than at 1000 K and 1 bar, and all else is at 0 K. With the Fermi level less than 5.60 eV above the valence-band top its energy is below zero, so it would form until it had pushed the Fermi level back.", "The size correction reaches 1.7 eV, so the energy at a charge of +2 is less sure. Each charge's spin was chosen at a k-point that splits degenerate levels, and in PBEsol unless another came close there, so a higher one may be the true one. Only the nearest neighbours are listed, so longer bonds may be left out. HSE06 often makes so wide a gap too narrow, by a few tenths of an eV or, in the widest, by over 2 eV, so levels may lie further from one edge or both than is given, and one just inside the true gap may be missed. The edges' error also passes into the formation energies of charged states, and of those with a shallow or localised carrier."]}, "run_times": {"this_property": ["Our DFT code, r²SCAN single point, 9 runs: from 4 s (3 atoms, 6×6×6 k-mesh) to 2.6 min (49 atoms, 1 k-point, spin-polarised, charged cell) on 4 vCPUs, summing to 11 min.", "Our DFT code, HSE06 single point with band energies (3 atoms, 5×5×5 k-mesh, bands at 2 k-points): 8 s on 16 vCPUs (AMD EPYC).", "Our DFT code, r²SCAN single point with band energies (3 atoms, 7×7×7 k-mesh, bands at 4 k-points): 4 s on 4 vCPUs (AMD EPYC).", "Our DFT code, r²SCAN DFPT Γ-point phonons, permittivity and Born charges with their ground state (3 atoms, 6×6×6 k-mesh, further k-points of its own for the field's response): 9 s on 4 vCPUs (AMD EPYC).", "pydefect, finite-size charge corrections, 19 runs: 2 to 3 s each on 4 vCPUs, summing to 42 s.", "Its runs, timed or not, include those on the perfect crystal, and any on an element, but not those behind its hull of competing phases."]}}